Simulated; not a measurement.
{"reaction": "Zn(thd)2 → Zn(thd) + thd", "what": "Loss of thd from bis(2,2,6,6-tetramethyl-3,5-heptanedionato)zinc as a radical, in the gas", "ligands": {"thd": "2,2,6,6-tetramethyl-3,5-heptanedionato"}, "about": "Each species is calculated as one uncharged molecule in vacuum, in its lowest form found, whatever its form in a real solid, liquid or vapour. Molecules are chosen to fill series, and some have never been made.", "series": ["Loss of thd from M(thd)2 as a radical, in the gas", "Loss of X from ZnX2 as a radical, in the gas"], "method": {"program": "The DFT code, in Gaussian basis sets, with all electrons and scalar relativity (X2C).", "structures": "Shapes, conformers and spins were searched with the learned potential OrbMol-v2. The lowest few of each spin were then relaxed in PBE0-D3(BJ), which also gave the harmonic vibrations. That used x2c-TZVPPall on C and H, and the energies' basis on other atoms.", "energies": "Single points on those structures, each with a search for lower electronic states, in x2c-TZVPPall (quadruple zeta from K on) with added diffuse functions, and with no counterpoise correction. Open shells are unrestricted, and so is a singlet where that lowers it. Each species has the spin that is lowest in ωB97M-V, which is the main method. ωB97M(2) is a double hybrid.", "thermal_terms": "An ideal gas at 1 bar, of rigid rotors with PBE0-D3(BJ)'s unscaled harmonic vibrations. The entropy of modes under about 100 cm⁻¹ is damped by Grimme's formula. Only one conformer counts, so entropies and free energies of floppy molecules are rough. All the methods share these terms, and the spin–orbit shift.", "charges_and_bond_orders": "Intrinsic charges and spin populations come from the DFT code's own form of intrinsic atomic orbitals, and bond orders are Wiberg–Mayer indices in similar orbitals.", "spin_orbit_coupling": "Only degenerate radicals' first-order lowering is counted, from their PBE0 orbitals, or for a free atom from the DFT code's built-in PBE atom."}, "check_against_measurements": "This reaction counts as unchecked, as the check had too few cases like it. On 36 measured main-group bond enthalpies (nearly all to H, halogens or alkyls, and none of them to Ga or In), ωB97M-V is off by a mean of 10 kJ/mol (3.1%), and passes the marks that were set beforehand.", "check_of_the_search": "Of 139 random reactions that were searched again, with 2.5 times the effort and other random starts, 0 of 263 species and 2 of 32 saddles came out over 4 kJ/mol lower. The largest fall in a barrier was 41 kJ/mol (13%). The reaction enthalpies moved by a mean of 0.1 kJ/mol (0.04%). That leaves out 1 whose repeat hadn't ended.", "products_less_reactants": {"enthalpy_at_298_K_kJ_per_mol": {"ωB97M-V": 426.0, "PBE0-D3(BJ)": 415.0, "r²SCAN-D4": 414.9, "ωB97M(2)": 431.3}, "agreement": "The 4 values agree on its sign. They span 16 kJ/mol, or 4% of ωB97M-V's.", "its_parts_kJ_per_mol": {"ωB97M-V electronic energy": 437.2, "spin–orbit shift": 0.0, "PBE0-D3(BJ) zero-point energy": -12.2, "heating to 298 K": 1.0}, "PBE0-D3(BJ)_entropy_at_298_K_J_per_mol_K": 237, "ωB97M-V_Gibbs_energy_at_1_bar_kJ_per_mol": {"298 K": 355, "500 K": 305, "700 K": 255}, "D3(BJ)_dispersion's_part_of_PBE0's_value_kJ_per_mol": 14.3}, "the_broken_bond_in_PBE0-D3(BJ)": {"ligand": "thd", "binds": "by 2 of its 2 possible donor atoms", "distances_Å": {"Zn–O": [1.931, 1.932]}, "sum_of_those_bonds'_orders": 0.42, "ligand's_intrinsic_charge_e": -0.77, "ligand's_Bader_charge_e": -0.69, "electronic_energy_to_part_the_unrelaxed_fragments_kJ_per_mol": 473, "their_relaxation_afterwards_kJ_per_mol": {"the rest": -1, "the ligand": -47}}, "ceilings_on_the_rate": {"method": "A rough ceiling, as no path was searched: the equilibrium constant, times the rate at which the two products would rejoin if every collision of hard spheres 5 Å across did so, and at most kT/h. A barrier to rejoining, a change of spin or the need to line up makes the real rate lower, perhaps by powers of ten. It's the forward rate alone, in the high-pressure limit, so a small molecule at a reactor's pressure can be far slower, and a surface far faster. The rates aren't checked against measurements, and an error of 10 kJ/mol changes one 8-fold at 300 °C. The methods share their entropies, whose error can be tenfold too, and isn't in the spread.", "200 °C": {"log10_of_the_rate_per_s": {"ωB97M-V": -24.8, "PBE0-D3(BJ)": -23.6, "r²SCAN-D4": -23.6, "ωB97M(2)": -25.4}, "spread_across_methods_in_powers_of_ten": 1.8, "in_ωB97M-V": {"set_by": "the products' parting", "ΔH_kJ_per_mol": 425, "log10_of_the_prefactor_of_exp(−ΔH/RT)_per_s": 22.1}}, "300 °C": {"log10_of_the_rate_per_s": {"ωB97M-V": -16.6, "PBE0-D3(BJ)": -15.6, "r²SCAN-D4": -15.6, "ωB97M(2)": -17.1}, "spread_across_methods_in_powers_of_ten": 1.5, "in_ωB97M-V": {"set_by": "the products' parting", "ΔH_kJ_per_mol": 424, "log10_of_the_prefactor_of_exp(−ΔH/RT)_per_s": 22.0}}, "400 °C": {"log10_of_the_rate_per_s": {"ωB97M-V": -10.8, "PBE0-D3(BJ)": -10.0, "r²SCAN-D4": -10.0, "ωB97M(2)": -11.2}, "spread_across_methods_in_powers_of_ten": 1.3, "in_ωB97M-V": {"set_by": "the products' parting", "ΔH_kJ_per_mol": 423, "log10_of_the_prefactor_of_exp(−ΔH/RT)_per_s": 22.0}}}, "species": [{"species": "Zn(thd)2", "name": "bis(2,2,6,6-tetramethyl-3,5-heptanedionato)zinc", "formula": "C22H38O4Zn", "spin": "singlet", "starts_relaxed": {"by the learned potential": 68, "by DFT, until clearly higher": 2}, "in_PBE0-D3(BJ)": {"bonds_to_the_centre": [{"ligand": "thd", "count": 2, "binds": "by 2 of its 2 possible donor atoms", "distances_Å": {"Zn–O": [1.931, 1.932]}, "sum_of_those_bonds'_orders": 0.42, "ligand's_intrinsic_charge_e": -0.77}], "angles_degrees": {"O–Zn–O": [96, 116, 117]}, "centre's_charge_e": {"intrinsic": 1.53, "Bader": 1.39}, "dipole_moment_D": 0.01, "highest_filled_level_eV": -6.59, "orbital_gap_eV": 5.38, "zero_point_energy_kJ_per_mol": 1483.8, "entropy_at_298_K_J_per_mol_K": 820, "strongest_harmonic_infrared_bands_[cm⁻¹,km/mol]": [[1470, 455], [1489, 501], [1568, 1122], [1627, 1189], [3121, 311]], "atoms_Å": "Zn 0.000 0.000 0.000; C -3.867 1.900 -1.711; C -3.323 2.557 -0.439; C -4.487 2.959 0.456; C -2.520 3.806 -0.814; C -2.353 1.568 0.207; O -1.386 1.232 -0.540; C -2.565 1.109 1.512; C -1.756 0.210 2.217; C -2.111 -0.206 3.645; C -2.278 -1.728 3.650; C -3.381 0.440 4.181; C -0.931 0.181 4.541; O -0.698 -0.329 1.771; H -4.520 2.599 -2.237; H -3.053 1.612 -2.375; H -4.449 1.007 -1.472; H -4.148 3.453 1.368; H -5.102 2.100 0.734; H -5.127 3.662 -0.082; H -3.165 4.517 -1.335; H -1.686 3.547 -1.465; H -2.123 4.298 0.077; H -3.433 1.483 2.023; H -3.118 -2.032 3.020; H -1.377 -2.216 3.281; H -2.474 -2.074 4.667; H -4.256 0.175 3.584; H -3.559 0.090 5.199; H -3.302 1.529 4.215; H -1.119 -0.154 5.564; H -0.792 1.264 4.560; H -0.010 -0.279 4.186; C 4.493 0.834 0.773; C 4.086 0.763 -0.701; C 5.184 0.063 -1.491; C 3.898 2.181 -1.247; C 2.728 0.064 -0.768; O 1.817 0.647 -0.106; C 2.565 -1.111 -1.510; C 1.382 -1.844 -1.652; C 1.350 -3.118 -2.497; C 0.310 -2.910 -3.602; C 2.688 -3.477 -3.129; C 0.902 -4.262 -1.583; O 0.268 -1.547 -1.125; H 3.728 1.342 1.360; H 4.638 -0.166 1.189; H 5.432 1.382 0.871; H 6.114 0.625 -1.389; H 4.947 0.008 -2.556; H 5.368 -0.948 -1.124; H 4.834 2.738 -1.162; H 3.611 2.161 -2.301; H 3.124 2.709 -0.691; H 3.433 -1.488 -2.018; H 0.607 -2.102 -4.273; H -0.661 -2.663 -3.175; H 0.211 -3.823 -4.193; H 3.459 -3.656 -2.378; H 3.039 -2.698 -3.809; H 2.575 -4.394 -3.711; H 1.629 -4.436 -0.787; H -0.061 -4.036 -1.126; H 0.807 -5.183 -2.163"}}, {"species": "Zn(thd)", "name": "(2,2,6,6-tetramethyl-3,5-heptanedionato)zinc", "formula": "C11H19O2Zn", "spin": "doublet", "⟨S²⟩_in_ωB97M-V": 0.751, "starts_relaxed": {"by the learned potential": 36, "by DFT, until clearly higher": 2}, "in_PBE0-D3(BJ)": {"bonds_to_the_centre": [{"ligand": "thd", "count": 1, "binds": "by 2 of its 2 possible donor atoms", "distances_Å": {"Zn–O": [1.958, 1.958]}, "sum_of_those_bonds'_orders": 0.4, "ligand's_intrinsic_charge_e": -0.85}], "angles_degrees": {"O–Zn–O": [94]}, "centre's_charge_e": {"intrinsic": 0.85, "Bader": 0.69}, "centre's_intrinsic_spin_population": 0.83, "dipole_moment_D": 2.48, "highest_filled_level_eV": -5.27, "orbital_gap_eV": 3.17, "zero_point_energy_kJ_per_mol": 740.8, "entropy_at_298_K_J_per_mol_K": 534, "strongest_harmonic_infrared_bands_[cm⁻¹,km/mol]": [[1444, 305], [1568, 578], [1628, 473], [3047, 140], [3122, 202]], "atoms_Å": "Zn 0.000 0.000 0.000; C 0.038 -1.824 4.292; C 1.374 -1.237 3.828; C 1.540 0.173 4.403; C 2.510 -2.119 4.330; C 1.314 -1.107 2.306; O 0.366 -0.373 1.887; C 2.248 -1.762 1.496; C 2.300 -1.724 0.099; C 3.380 -2.493 -0.662; C 4.338 -3.266 0.234; C 2.671 -3.470 -1.603; C 4.173 -1.474 -1.487; O 1.499 -1.081 -0.648; H 0.017 -1.879 5.382; H -0.105 -2.833 3.898; H -0.793 -1.203 3.958; H 2.489 0.615 4.092; H 0.731 0.822 4.071; H 1.528 0.129 5.494; H 2.478 -2.157 5.421; H 3.488 -1.728 4.042; H 2.423 -3.144 3.962; H 2.995 -2.351 1.995; H 3.820 -4.021 0.829; H 4.886 -2.607 0.910; H 5.072 -3.783 -0.388; H 3.408 -4.000 -2.209; H 1.988 -2.940 -2.267; H 2.099 -4.212 -1.041; H 3.513 -0.916 -2.149; H 4.694 -0.765 -0.840; H 4.920 -1.992 -2.093"}}, {"species": "thd", "name": "the neutral radical of the 2,2,6,6-tetramethyl-3,5-heptanedionato ligand", "formula": "C11H19O2", "smiles": "CC(C)(C)C(=O)C=C([O])C(C)(C)C", "spin": "doublet", "⟨S²⟩_in_ωB97M-V": 0.768}], "run_times": ["search over shapes, conformers and spins, with the learned potential OrbMol-v2, 3 runs (32 to 65 atoms): 111 to 606 s each on 4 vCPUs (AMD EPYC, Intel Xeon).", "PBE0-D3(BJ) relaxations and vibrations, in the DFT code (65 atoms): 91 s on one H200.", "single points in four functionals, with PBE0's charges and bond orders, in the DFT code (65 atoms): 43 s on one H200.", "PBE0-D3(BJ) relaxations and vibrations, in the DFT code, 2 runs (32 to 33 atoms): 229 to 421 s each on 16 vCPUs (AMD EPYC).", "single points in four functionals, with PBE0's charges and bond orders, in the DFT code, 2 runs (32 to 33 atoms): 104 to 238 s each on 16 vCPUs (AMD EPYC).", "PBE0-D3(BJ) single points of the two unrelaxed fragments, in the DFT code (32 atoms): 34 s on 16 vCPUs (AMD EPYC)."]}